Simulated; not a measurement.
{"reaction": "TaCl(NH2)4 → Ta(NH2)4 + Cl", "what": "Loss of Cl from tetraamidochlorotantalum as a radical, in the gas", "ligands": {"NH2": "amido"}, "about": "Each species is calculated as one uncharged molecule in vacuum, in its lowest form found, whatever its form in a real solid, liquid or vapour. Molecules are chosen to fill series, and some have never been made.", "series": ["Loss of Cl from TaClZ4 as a radical, in the gas", "Loss of Cl from TaClₙ(NH2)₅₋ₙ as a radical, in the gas"], "method": {"program": "The DFT code, in Gaussian basis sets, with all electrons and scalar relativity (X2C).", "structures": "Shapes, conformers and spins were searched with the learned potential OrbMol-v2. The lowest few of each spin were then relaxed in PBE0-D3(BJ), which also gave the harmonic vibrations. That used x2c-TZVPPall on C and H, and the energies' basis on other atoms.", "energies": "Single points on those structures, each with a search for lower electronic states, in x2c-TZVPPall (quadruple zeta from K on) with added diffuse functions, and with no counterpoise correction. Open shells are unrestricted, and so is a singlet where that lowers it. Each species has the spin that is lowest in ωB97M-V, which is the main method. ωB97M(2) is a double hybrid. Its second-order term can fail badly for a partly filled d shell, above all in the first row.", "CCSD(T)": "On restricted Hartree–Fock orbitals, in x2c-TZVPPall, plus MP2's change on going to x2c-QZVPPall with added diffuse functions. Hf to Hg instead have cc-pwCVTZ-PP and cc-pwCVQZ-PP, with core potentials. The valence is correlated, with any shells just under it, and the rest is frozen. It isn't extrapolated to a complete basis.", "thermal_terms": "An ideal gas at 1 bar, of rigid rotors with PBE0-D3(BJ)'s unscaled harmonic vibrations. The entropy of modes under about 100 cm⁻¹ is damped by Grimme's formula. Only one conformer counts, so entropies and free energies of floppy molecules are rough. All the methods share these terms, and the spin–orbit shift.", "charges_and_bond_orders": "Intrinsic charges and spin populations come from the DFT code's own form of intrinsic atomic orbitals, and bond orders are Wiberg–Mayer indices in similar orbitals.", "spin_orbit_coupling": "Its shift is that of self-consistent two-component PBE0, in a triple-zeta basis with spin–orbit core potentials on heavy atoms. A light degenerate radical has its first-order lowering instead, and a free F, Cl or Br atom has its hydride's shift plus that lowering (an atom's from the DFT code's built-in PBE atom)."}, "check_against_measurements": "On 30 measured transition metals' bond enthalpies (nearly all to F, Cl or methyl, and none of them to Zr or Hf), ωB97M-V is off by a mean of 18 kJ/mol (4.8%), and passes the marks that were set beforehand. Its changes between like molecules are 23% off, and 47 of the 49 clear ones have the right sign. The other methods' mean errors are PBE0-D3(BJ) 3.7%, r²SCAN-D4 6.2%, ωB97M(2) 5.3%, CCSD(T) 3.8% on 25. CCSD(T)'s leaves out 1 case with a free Cu atom or opposed spins, withheld by a rule made after this check showed that such values can be far off.", "check_of_the_search": "Of 139 random reactions that were searched again, with 2.5 times the effort and other random starts, 0 of 263 species and 2 of 32 saddles came out over 4 kJ/mol lower. The largest fall in a barrier was 41 kJ/mol (13%). The reaction enthalpies moved by a mean of 0.1 kJ/mol (0.04%). That leaves out 1 whose repeat hadn't ended.", "products_less_reactants": {"enthalpy_at_298_K_kJ_per_mol": {"ωB97M-V": 426.5, "PBE0-D3(BJ)": 426.6, "r²SCAN-D4": 442.6, "ωB97M(2)": 435.3, "CCSD(T)": 430.7}, "agreement": "The 5 values agree on its sign. They span 16 kJ/mol, or 4% of ωB97M-V's.", "its_parts_kJ_per_mol": {"ωB97M-V electronic energy": 437.3, "spin–orbit shift": -4.3, "PBE0-D3(BJ) zero-point energy": -10.3, "heating to 298 K": 3.8}, "PBE0-D3(BJ)_entropy_at_298_K_J_per_mol_K": 138, "ωB97M-V_Gibbs_energy_at_1_bar_kJ_per_mol": {"298 K": 385, "500 K": 357, "700 K": 329}, "D3(BJ)_dispersion's_part_of_PBE0's_value_kJ_per_mol": 9.4}, "the_broken_bond_in_PBE0-D3(BJ)": {"ligand": "Cl", "distances_Å": {"Ta–Cl": 2.413}, "bond_order": 0.7, "relaxed_force_constant_N_per_m": 152, "ligand's_intrinsic_charge_e": -0.49, "ligand's_Bader_charge_e": -0.69, "electronic_energy_to_part_the_unrelaxed_fragments_kJ_per_mol": 515, "their_relaxation_afterwards_kJ_per_mol": {"the rest": -78, "the ligand": 0}}, "ceilings_on_the_rate": {"method": "A rough ceiling, as no path was searched: the equilibrium constant, times the rate at which the two products would rejoin if every collision of hard spheres 5 Å across did so, and at most kT/h. A barrier to rejoining, a change of spin or the need to line up makes the real rate lower, perhaps by powers of ten. It's the forward rate alone, in the high-pressure limit, so a small molecule at a reactor's pressure can be far slower, and a surface far faster. The rates aren't checked against measurements, and an error of 10 kJ/mol changes one 8-fold at 300 °C. The methods share their entropies, whose error can be tenfold too, and isn't in the spread.", "200 °C": {"log10_of_the_rate_per_s": {"ωB97M-V": -30.0, "PBE0-D3(BJ)": -30.0, "r²SCAN-D4": -31.8, "ωB97M(2)": -31.0, "CCSD(T)": -30.5}, "spread_across_methods_in_powers_of_ten": 1.8, "in_ωB97M-V": {"set_by": "the products' parting", "ΔH_kJ_per_mol": 427, "log10_of_the_prefactor_of_exp(−ΔH/RT)_per_s": 17.1}}, "300 °C": {"log10_of_the_rate_per_s": {"ωB97M-V": -21.8, "PBE0-D3(BJ)": -21.8, "r²SCAN-D4": -23.3, "ωB97M(2)": -22.6, "CCSD(T)": -22.2}, "spread_across_methods_in_powers_of_ten": 1.5, "in_ωB97M-V": {"set_by": "the products' parting", "ΔH_kJ_per_mol": 427, "log10_of_the_prefactor_of_exp(−ΔH/RT)_per_s": 17.1}}, "400 °C": {"log10_of_the_rate_per_s": {"ωB97M-V": -16.1, "PBE0-D3(BJ)": -16.1, "r²SCAN-D4": -17.3, "ωB97M(2)": -16.7, "CCSD(T)": -16.4}, "spread_across_methods_in_powers_of_ten": 1.3, "in_ωB97M-V": {"set_by": "the products' parting", "ΔH_kJ_per_mol": 427, "log10_of_the_prefactor_of_exp(−ΔH/RT)_per_s": 17.1}}}, "species": [{"species": "TaCl(NH2)4", "name": "tetraamidochlorotantalum", "formula": "H8ClN4Ta", "spin": "singlet", "starts_relaxed": {"by the learned potential": 32, "by DFT, until clearly higher": 2}, "in_PBE0-D3(BJ)": {"bonds_to_the_centre": [{"ligand": "Cl", "count": 1, "distances_Å": {"Ta–Cl": 2.413}, "bond_order": 0.7, "relaxed_force_constant_N_per_m": 152, "ligand's_intrinsic_charge_e": -0.49}, {"ligand": "NH2", "count": 3, "distances_Å": {"Ta–N": 1.984}, "bond_order": 1.03, "relaxed_force_constant_N_per_m": 342, "ligand's_intrinsic_charge_e": -0.3}, {"ligand": "NH2", "count": 1, "distances_Å": {"Ta–N": 1.956}, "bond_order": 1.14, "relaxed_force_constant_N_per_m": 377, "ligand's_intrinsic_charge_e": -0.25}], "angles_degrees": {"Cl–Ta–N": [84, 100, 165], "N–Ta–N": [90, 95, 116, 128]}, "centre's_charge_e": {"intrinsic": 1.61, "Bader": 2.77}, "dipole_moment_D": 4.25, "highest_filled_level_eV": -7.29, "orbital_gap_eV": 6.13, "zero_point_energy_kJ_per_mol": 273.4, "entropy_at_298_K_J_per_mol_K": 416, "strongest_harmonic_infrared_bands_[cm⁻¹,km/mol]": [[489, 141], [542, 140], [665, 131], [683, 138], [1532, 129]], "atoms_Å": "Ta 0.000 0.000 0.000; Cl 0.485 -1.876 1.438; N -1.885 -0.420 0.456; H -2.681 0.027 0.030; H -2.155 -1.226 0.997; N 0.822 1.439 1.038; H 0.372 1.925 1.800; H 1.801 1.685 1.001; N 1.201 -0.944 -1.268; H 1.580 -1.861 -1.090; H 1.352 -0.656 -2.221; N -0.625 1.167 -1.477; H -0.469 2.163 -1.494; H -1.133 0.884 -2.303"}}, {"species": "Ta(NH2)4", "name": "tetraamidotantalum", "formula": "H8N4Ta", "spin": "doublet", "⟨S²⟩_in_ωB97M-V": 0.753, "starts_relaxed": {"by the learned potential": 32, "by DFT, until clearly higher": 1}, "in_PBE0-D3(BJ)": {"bonds_to_the_centre": [{"ligand": "NH2", "count": 4, "distances_Å": {"Ta–N": 1.983}, "bond_order": 1.04, "relaxed_force_constant_N_per_m": 344, "ligand's_intrinsic_charge_e": -0.35}], "angles_degrees": {"N–Ta–N": [102, 113, 114]}, "centre's_charge_e": {"intrinsic": 1.41, "Bader": 2.39}, "centre's_intrinsic_spin_population": 0.97, "dipole_moment_D": 0.0, "highest_filled_level_eV": -3.73, "orbital_gap_eV": 3.26, "zero_point_energy_kJ_per_mol": 263.1, "entropy_at_298_K_J_per_mol_K": 389, "strongest_harmonic_infrared_bands_[cm⁻¹,km/mol]": [[476, 308], [530, 267], [644, 199], [678, 156], [1561, 97]], "atoms_Å": "Ta 0.000 0.000 0.000; N -1.746 -0.804 0.487; H -2.365 -1.303 -0.136; H -2.035 -0.984 1.441; N 1.501 -1.296 -0.012; H 2.024 -1.606 0.796; H 1.695 -1.925 -0.782; N 0.030 0.695 -1.857; H 0.881 0.913 -2.362; H -0.750 1.105 -2.350; N 0.215 1.406 1.382; H 1.090 1.805 1.691; H -0.541 1.998 1.704"}}, {"species": "Cl", "name": "chlorine atom", "formula": "Cl", "smiles": "[Cl]", "spin": "doublet", "⟨S²⟩_in_ωB97M-V": 0.752}], "run_times": ["search over shapes, conformers and spins, with the learned potential OrbMol-v2, 2 runs (13 to 14 atoms): 116 to 134 s each on 4 vCPUs (AMD EPYC).", "PBE0-D3(BJ) relaxations and vibrations, in the DFT code, 2 runs (13 to 14 atoms): 247 to 329 s each on 8 vCPUs (AMD EPYC).", "single points in four functionals, with PBE0's charges and bond orders, in the DFT code, 2 runs (13 to 14 atoms): 132 to 165 s each on 8 vCPUs (AMD EPYC).", "PBE0-D3(BJ) relaxations and vibrations, in the DFT code (1 atoms): 5 s on 4 vCPUs (Intel Xeon).", "single points in four functionals, with PBE0's charges and bond orders, in the DFT code (1 atoms): 7 s on 4 vCPUs (Intel Xeon).", "PBE0 single points without and with spin–orbit coupling, in the DFT code, 3 runs (2 to 14 atoms): 3 to 84 s each on 4 vCPUs (AMD EPYC).", "CCSD(T) in a triple-zeta basis, and MP2 in a quadruple-zeta one, in the DFT code, 2 runs (13 to 14 atoms): 263 to 691 s each on 16 vCPUs (AMD EPYC).", "CCSD(T) in a triple-zeta basis, and MP2 in a quadruple-zeta one, in the DFT code (1 atoms): 4 s on 4 vCPUs (AMD EPYC).", "PBE0-D3(BJ) single points of the two unrelaxed fragments, in the DFT code (13 atoms): 26 s on 4 vCPUs (AMD EPYC)."]}